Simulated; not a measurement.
{"formula": "Na2CuRhCl6", "space_group": "R3", "property": "spin–orbit splittings at the band edges", "method": {"name": "r²SCAN with spin–orbit coupling", "program": "dft", "known_error": "In our tests on 11 semiconductors with no atom heavier than tellurium, r²SCAN's split-off energies were typically 5% under the measured ones (in Carrier and Wei, arXiv:cond-mat/0403409), while its gaps are usually too narrow, and its spin splittings have had only one test against measurement (Sakano et al., arXiv:1205.3005)."}, "notes": ["The bands, and so the gap, were made self-consistent with spin–orbit coupling, with no atom moved.", "Coordinates of k are in the reciprocal axes of the conventional cell.", "The remaining notes are on the crystal's structure and ground state.", "r²SCAN binds monovalent Cu in halides too weakly against divalent Cu and the metal, by 0.3 to 0.5 eV for each Cu atom in our tests against measurement. So it makes the real CuCl, CuBr and CuI unstable, and halides with less Cu too stable.", "r²SCAN puts Cu's and Ag's filled d levels too high, so such a compound's gap is typically 1 to 2 eV too narrow, and can close."], "caution": "Some of these results are doubtful; see the notes after them.", "values": {"r²SCAN_gap_without_the_coupling_eV": 0.96, "r²SCAN_gap_with_the_coupling_eV": 0.95, "valence_top_at": "zone-boundary point k = (0.5, 0, 0.5)", "conduction_bottom_at": "zone-boundary point k = (0, 0.5, 1)", "valence_spin_splitting_meV": 0, "valence_spin_splitting_coefficient_α_eV_Å": 0.09, "conduction_spin_splitting_meV": 0, "conduction_spin_splitting_coefficient_α_eV_Å": "under 0.05"}, "structure": {"cell": {"a": 6.576, "c": 16.649}, "sites": [["Na", "3a", 0, 0, 0], ["Na", "3a", 0, 0, 0.4937], ["Cu", "3a", 0, 0, 0.2106], ["Rh", "3a", 0, 0, 0.7056], ["Cl", "9b", 0.0063, 0.4072, 0.4533], ["Cl", "9b", 0.0732, 0.7276, 0.2885]], "relaxed_in": "r²SCAN", "starting_structure": "a calculated one from the Alexandria database"}, "ground_state": {"method": "r²SCAN", "program": "dft", "energy_above_hull_meV_per_atom": 41, "magnetic_order": "none"}, "notes_on_the_results": {"notes": ["r²SCAN's gap with the coupling, 0.95 eV, is well under HSE06's with spin–orbit coupling, 1.91, which can make the spin splittings many times too large.", "Without the coupling, neither edge is a threefold level that lies clear of the other bands, so no split-off energy is given.", "Spins at the valence edge: the band's two branches lie within 1 meV of each other. Near the zone-boundary point k = (0.5, 0, 0.5) they part by 2αk, with a linear coefficient α of 0.09 eV Å roughly along [3 1 −1], under 0.05 roughly along [1 3 0], and next to nothing at right angles to both. The spins mix Rashba's pattern with a radial one. Their component along any one axis makes up at most 89% of their squared length, with each direction of k weighted by its splitting squared. The points that are equivalent to it, or nearly, have other axes, and over them all the share is 49%. Rashba's pattern makes up 65% of the spins' squared length, with the same weights.", "Spins at the conduction edge: the band's two branches lie within 1 meV of each other. Near the zone-boundary point k = (0, 0.5, 1) they have no splitting that is linear in k, or one with a coefficient under 0.05 eV Å. The fit gives about 0.012, which is too small to be resolved here."]}, "run_times": {"this_property": ["r²SCAN+SOC single point with band energies (10 atoms, 4×4×4 k-mesh, with a search for the band edges over many further k-points): 43 s on 16 vCPUs (Intel Xeon)."]}}